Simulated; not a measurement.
{"formula": "EuCu(SeO3)2", "space_group": "C2/c", "property": "relaxed structure and formation energy", "method": {"name": "r²SCAN+U (U = 3 eV on Cu)", "program": "dft", "known_error": "On oxides, oxysalts and halides of mono- and divalent Cu in our tests, each left out of the fit of its elements' energies, it missed measured formation enthalpies by 0.02 eV per atom on average. Its competing phases and elements may have used any of our builds. Put on one zero, their energies agreed within 0.13 meV per atom in nine of ten, but about one magnetic run in fifty ended in another state."}, "notes": ["A learned potential took the relaxation's first steps, and DFT finished it. No distortion of lower symmetry was looked for, except any that an order of spins or orbitals brings, so the crystal may be unstable against one.", "The hull is built from a list of measured and predicted phases of these elements, in the same method. Most of those were relaxed by a learned potential and then loosely by DFT, which in a few left the potential's cell as it was.", "The energies of the metals with a U, and of O₂, F₂ and Cl₂, each have a shift that is fitted to measured formation enthalpies.", "A label such as O1 counts that element's sites, in the structure's order.", "Our list of phases has no other structure of this formula, so none was compared.", "r²SCAN can make the volume of a compound of divalent Eu 5% too small.", "r²SCAN+U can choose the wrong magnetic order, or give one to a crystal that really has none."], "caution": "Some of these results are doubtful; see the notes after them.", "values": {"formation_energy_eV_per_atom": -1.546, "energy_above_hull_meV_per_atom": 1, "band_gap_eV": 0.0, "states_at_fermi_level_per_eV_per_atom": 0.67, "unenhanced_sommerfeld_coefficient_mJ_per_K2_per_mol_of_atoms": 1.58, "density_g_per_cm3": 5.26, "volume_Å3_per_atom": 14.82, "magnetic_order": "ferrimagnetic", "kind_of_order_is_decided_in_this_method": false, "net_moment_μB_per_formula_unit": 6.0, "dimensions_of_bonding": 3, "is_polar": false, "nearest_neighbours_Å": {"Se–O": 1.69, "Cu–O": 2.01, "Eu–O": 2.48}, "neighbours": {"Eu": "8 O at 2.48 to 2.60 Å", "Cu": "4 O (2 at 2.01 and 2 at 2.04 Å) [CuO₄ square, angles 85 to 95°]", "Se": "3 O (1 at 1.69, 1 at 1.71 and 1 at 1.72 Å) [SeO₃ trigonal pyramid]", "O1": "1 Se at 1.71 Å, 1 Cu at 2.01 Å (Se–O–Cu 118°) and 1 Eu at 2.48 Å", "O2": "1 Se at 1.72 Å, 1 Cu at 2.04 Å (Se–O–Cu 117°) and 1 Eu at 2.60 Å", "O3": "1 Se at 1.69 Å and 2 Eu at 2.52 and 2.56 Å"}, "shortest_distances_of_other_pairs_Å": {"Eu–Cu": 3.63}, "lowest_mixture_of_other_formulas": [{"formula": "Eu2(SeO3)3", "space_group": "P-1", "share_of_atoms": 0.7, "formation_energy_eV_per_atom": -1.869, "structure_is_by_analogy": true}, {"formula": "Cu2O(SeO3)", "space_group": "P2_1/c", "share_of_atoms": 0.25, "formation_energy_eV_per_atom": -0.869, "structure_is_from": "the Materials Project"}, {"formula": "Cu3Se2", "space_group": "P-42_1m", "share_of_atoms": 0.036, "formation_energy_eV_per_atom": -0.286, "structure_is_from": "the Materials Project"}, {"formula": "CuO", "space_group": "C2/c", "share_of_atoms": 0.014, "formation_energy_eV_per_atom": -0.813, "structure_is_from": "the Materials Project"}], "energy_above_that_mixture_meV_per_atom": 1}, "structure": {"cell": {"a": 7.844, "b": 5.237, "c": 14.435, "beta": 91.84}, "sites": [["Eu", "4e", 0, 0.0677, 0.25], ["Cu", "4a", 0, 0, 0], ["Se", "8f", 0.1471, 0.5011, 0.4033], ["O", "8f", 0.05, 0.2092, 0.8877], ["O", "8f", 0.024, 0.2968, 0.0908], ["O", "8f", 0.2058, 0.4312, 0.2946]], "relaxed_in": "r²SCAN+U (U = 3 eV on Cu)", "before_relaxation": {"source": "a calculated one from the Open Quantum Materials Database", "space_group": "C2/c", "cell": {"a": 7.609, "b": 5.174, "c": 14.456, "beta": 90.15}, "sites": [["Eu", "4e", 0, 0.0565, 0.25], ["Cu", "4a", 0, 0, 0], ["Se", "8f", 0.1396, 0.4961, 0.4021], ["O", "8f", 0.0303, 0.21, 0.8911], ["O", "8f", 0.0404, 0.2841, 0.0861], ["O", "8f", 0.1922, 0.4368, 0.2906]]}}, "notes_on_the_results": {"notes": ["The states at the Fermi level are averaged over about 0.1 eV. Its bands overlap so little that this average may be what gives it most of them, so they and the Sommerfeld coefficient are only rough.", "Through its 8 O, Eu shares edges with 2 Cu and 2 Se, and corners with 4 Eu and 4 Se. Through its 4 O, Cu shares edges with 2 Eu, and corners with 4 Se. Through its 3 O, Se shares an edge with 1 Eu, and corners with 2 Eu and 2 Cu.", "The formation energy is relative to distorted bcc Eu (antiferromagnetic in r²SCAN), Cu's fitted energy, trigonal Se and O₂'s fitted energy.", "The relaxed crystal is itself among the listed phases, one built by analogy with a form of SrCuSe₂O₆.", "The magnetic order is undecided, since the lowest states are too close to rank with confidence.", "Occupations of the d shells' natural orbitals, out of 1 for each spin, with U = 3 eV on Cu: Cu, majority 1.00 × 2, 0.99 × 2, 0.98 and minority 1.00 × 2, 0.99, 0.98, 0.63.", "The electrons with a U may settle in several states, and this is the lowest that a search found in this cell.", "It has no gap, as the valence and conduction bands overlap, by at least 0.03 eV. r²SCAN puts europium's filled 4f states too high, which often closes a gap, and then makes its magnetic order unreliable. In that functional the crystal's electrons nearly fill whole bands, so the real one may well be a semiconductor."]}, "run_times": {"relaxation_and_ground_state": ["The learned potential PET-OMat, first guess at the structure, which DFT may not use (20 atoms): 12 s on 4 vCPUs (AMD EPYC).", "r²SCAN+U single point, 4 runs (20 atoms, spin-polarised): from 12 s (24 k-points, light settings) to 32 s (30 k-points) on 4 vCPUs, summing to 80 s.", "r²SCAN+U single point, 17 runs (spin-polarised): from 17 s (20 atoms, 120 k-points, light settings) to 87 s (20 atoms, 363 k-points) on 16 vCPUs, summing to 11 min.", "r²SCAN+U search for the lowest filling of the orbitals, 2 runs (20 atoms, 9 k-points, spin-polarised, light settings): 21 s to 6.2 min each on 4 vCPUs (AMD EPYC).", "r²SCAN+U relaxation (20 atoms, 144 k-points, spin-polarised, 7 steps): 67 s on 16 vCPUs (Intel Xeon).", "r²SCAN+U single point with band energies, 3 runs (20 atoms, 384 k-points, spin-polarised): from 62 s (bands at 17 k-points) to 2.1 min (bands at 234 k-points) on 16 vCPUs (Intel Xeon), summing to 5.0 min.", "Together these used 5.2 vCPU-hours."]}}